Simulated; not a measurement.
{"formula": "Tl3Np2PuSe6", "space_group": "C2/m", "property": "altermagnetism and spin splitting", "method": {"name": "r²SCAN+rVV10", "program": "dft", "known_error": "Its classing of a given order agreed with a second analysis for all 137 antiferromagnets in our tests, so it is as sure as the calculated order and structure."}, "notes": ["The values leave out spin–orbit coupling.", "The remaining notes are on the crystal's structure and ground state.", "A partly filled 5f shell has several states in r²SCAN, and a calculation can end in one that is up to 0.1 eV per atom above the lowest, with another gap and another ranking of the magnetic orders.", "The moments on neptunium and plutonium are the spins alone, without the orbital moment, which opposes the spin and is usually as large or larger. The real moments on neptunium and plutonium, and their order, may be quite different, or they may vanish. With five 5f electrons plutonium's real moment is about 1 μB at most, and with six it is zero, so a larger spin here doesn't mean a larger real moment.", "r²SCAN+rVV10 can choose the wrong magnetic order, or give one to a crystal that really has none."], "values": {"is_altermagnet": false, "largest_spin_moment_within_a_sphere_μB": 4.88}, "structure": {"cell": {"a": 7.349, "b": 12.831, "c": 8.024, "beta": 108}, "sites": [["Tl", "2a", 0, 0, 0], ["Tl", "4g", 0, 0.3339, 0], ["Np", "4h", 0, 0.1667, 0.5], ["Pu", "2d", 0, 0.5, 0.5], ["Se", "4i", 0.2373, 0, 0.7097], ["Se", "8j", 0.2363, 0.3336, 0.7098]], "relaxed_in": "r²SCAN+rVV10", "starting_structure": "a calculated one from the Alexandria database"}, "ground_state": {"method": "r²SCAN+rVV10", "program": "dft", "energy_above_hull_meV_per_atom": 0, "magnetic_order": "antiferromagnetic"}, "notes_on_the_results": {"notes": ["In the calculated order, spins are parallel out to 7.39 Å, and opposed in all of the Np–Pu pairs at 8.02 Å and in all of the Np–Np pairs at 8.02 Å. The real crystal's pattern can be another.", "It isn't an altermagnet, since a translation takes one spin's atoms to the other's, which makes the two spins' bands the same at every k-point. None of the orders that were searched is one.", "The remaining notes are on the crystal's structure and ground state.", "r²SCAN puts the filled 5f levels of neptunium and plutonium too high and the empty ones too low, so the real gap may be much wider than r²SCAN's. The ground state leaves out spin–orbit coupling, which may narrow or close its gap."]}}